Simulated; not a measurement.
{"formula": "Y2IrAuGa4", "space_group": "Amm2", "property": "electric field gradients and quadrupole couplings", "method": {"name": "r²SCAN", "program": "dft", "known_error": "These runs use's own PAW data, which differ from the ground state's."}, "notes": ["The gradients are for atoms at rest. Vzz is the tensor's principal value of largest size. A coupling is the size of eQVzz/h, for the isotope's tabulated quadrupole moment Q (Stone, IAEA, INDC(NDS)-0833, 2021). A site's number counts its element's sites in the structure's order.", "Spin–orbit coupling is left out, which can move the gradients at and beside Ir and Au. In our tests it moved some heavy elements' by next to nothing, and Bi's in Bi₂Se₃ by over half.", "At Y1, Y2, Ir, Ga1 and Ga2, a coarser mesh of k-points may change the gradient by up to a quarter, or by 0.04 × 10²¹ V/m² where it is small."], "caution": "Some of these results are doubtful; see the notes after them.", "structure": {"cell": {"a": 6.683, "b": 4.364, "c": 10.183}, "sites": [["Y", "2a", 0, 0, 0], ["Y", "2b", 0.5, 0, 0.1703], ["Ir", "2a", 0, 0, 0.2875], ["Au", "2b", 0.5, 0, 0.8799], ["Ga", "4c", 0.1914, 0, 0.7135], ["Ga", "4c", 0.298, 0, 0.4532]], "relaxed_in": "r²SCAN", "starting_structure": "a calculated one from the Open Quantum Materials Database"}, "values": {"sites": {"Y1": {"Vzz_1e21_V_per_m2": -8.32, "asymmetry": 0.95}, "Y2": {"Vzz_1e21_V_per_m2": -2.51, "asymmetry": 0.67}, "Ir": {"Vzz_1e21_V_per_m2": 12.1, "asymmetry": 0.34, "isotope": "191Ir", "quadrupole_coupling_size_MHz": 239, "highest_NQR_line_MHz": 122}, "Au": {"Vzz_1e21_V_per_m2": 15.1, "asymmetry": 0.36, "Vzz_axis": "along a", "isotope": "197Au", "quadrupole_coupling_size_MHz": 200, "highest_NQR_line_MHz": 102}, "Ga1": {"Vzz_1e21_V_per_m2": 6.98, "asymmetry": 0.57, "isotope": "69Ga", "quadrupole_coupling_size_MHz": 28.8, "highest_NQR_line_MHz": 15.2}, "Ga2": {"Vzz_1e21_V_per_m2": -3.62, "asymmetry": 0.47, "isotope": "69Ga", "quadrupole_coupling_size_MHz": 15.0, "highest_NQR_line_MHz": 7.76}}}, "ground_state": {"method": "r²SCAN", "program": "dft", "energy_above_hull_meV_per_atom": 35, "magnetic_order": "none"}, "notes_on_the_results": {"notes": ["By Löwdin's projections in the DFT code, Au's d orbitals hold 9.48 electrons, and dxy + dx²−y² − (dxz + dyz)/2 − dz² is 0.00, with z along the axis of Vzz. These counts move charge from anions to cations, so they compare only between sites with like neighbours, and to about 0.03 electron. A positive imbalance makes Vzz more positive, but uneven p orbitals, which aren't counted, often outweigh it.", "The gradient at Au is less sure than the known error says. Those of linear gold(I) were 11 to 38% too small, and those of square-planar gold(III) up to 1.9 mm/s off, most of all where the measured one is near zero.", "The gradient at Ir is less sure than the known error says.", "Where the asymmetry is near 1, Vzz's sign and axis say little."]}, "run_times": {"this_property": ["r²SCAN single point with electric field gradients (8 atoms, 2,560 k-points): 2.1 min on 4 vCPUs (Intel Xeon).", "r²SCAN single point with electric field gradients on a coarser k-mesh as a check (8 atoms, 1,344 k-points): 52 s on 4 vCPUs (Intel Xeon).", "r²SCAN single point (8 atoms, 600 k-points): 36 s on 4 vCPUs (AMD EPYC).", "Together these used 14 vCPU-minutes."]}}